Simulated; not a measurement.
{"formula": "Cs2PaF7", "space_group": "C2/c", "property": "Seebeck coefficient against doping and temperature", "of": {"carriers": "electrons"}, "method": {"name": "Boltzmann equation at a constant relaxation time, on r²SCAN's bands with spin–orbit coupling", "program": "The DFT code and BoltzTraP2 26.3.1", "known_error": "In our only tests with gaps over 1 eV in r²SCAN, on three oxides and TiCoSb, whose gaps reach 2.2 eV, it fell short of all 14 measured coefficients, typically by a third."}, "notes": ["BoltzTraP2 interpolated the bands from 37 k-points that symmetry leaves distinct, and misses further points near the edges by about 1 meV.", "Each mass is that of one parabolic band with as many electrons and the same conductivity or Seebeck coefficient.", "While one sign of carrier conducts, the coefficient depends on how the relaxation time changes with energy, and not on its length. The second set of values has scattering in proportion to the density of states, which in doped crystals missed measurements by more, nearly always falling short, and sometimes had the wrong sign.", "Doping only moves the Fermi level in the static crystal's bands, which is crude at 10²¹ per cm³. Phonon drag and polarons are left out, and whether the crystal can be so doped or so heated isn't calculated.", "The remaining notes are on the crystal's structure and ground state.", "Few compounds of Pa have been made, so a missing competing phase is likelier than usual.", "Where empty 5f levels set the gap, that in r²SCAN can be far narrower than a hybrid functional's, and we haven't tested it against measurement.", "With spin–orbit coupling a gap in r²SCAN is usually too narrow, so it needn't be nearer the real one than the gap without."], "caution": "Some of these results are doubtful; see the notes after them.", "values": {"net_doping_per_cm3": [1e+18, 1e+19, 1e+20, 1e+21], "seebeck_coefficient_microvolt_per_K": {"300 K": [-811, -613, -414, -211], "600 K": [-890, -692, -493, -298], "900 K": [-911, -713, -515, -316]}, "seebeck_coefficient_with_scattering_by_density_of_states_microvolt_per_K": {"300 K": [-866, -667, -469, -275], "600 K": [-969, -771, -572, -374], "900 K": [-950, -752, -553, -352]}, "seebeck_coefficient_by_axis_microvolt_per_K": {"best conducting": {"300 K": [-811, -613, -414, -211], "600 K": [-891, -693, -495, -299], "900 K": [-912, -714, -515, -316]}, "second": {"300 K": [-824, -625, -426, -223], "600 K": [-883, -684, -486, -288], "900 K": [-906, -708, -509, -310]}, "third": {"300 K": [-803, -605, -406, -202], "600 K": [-862, -664, -466, -268], "900 K": [-899, -700, -502, -304]}}, "conductivity_over_relaxation_time_1e18_per_ohm_m_s": {"300 K": [6.5e-05, 0.00064, 0.0064, 0.058], "600 K": [4.5e-05, 0.00045, 0.0045, 0.044], "900 K": [4.3e-05, 0.00043, 0.0043, 0.043]}, "conductivity_over_relaxation_time_by_axis_1e18_per_ohm_m_s": {"best conducting": {"300 K": [0.00018, 0.0018, 0.018, 0.16], "600 K": [0.00013, 0.0013, 0.013, 0.12], "900 K": [0.00012, 0.0012, 0.012, 0.12]}, "second": {"300 K": [7e-06, 7e-05, 0.00069, 0.0064], "600 K": [5e-06, 5e-05, 0.0005, 0.0049], "900 K": [4.6e-06, 4.6e-05, 0.00046, 0.0046]}, "third": {"300 K": [6.5e-06, 6.5e-05, 0.00064, 0.0058], "600 K": [3.9e-06, 3.9e-05, 0.00038, 0.0037], "900 K": [3.3e-06, 3.3e-05, 0.00033, 0.0033]}}, "fermi_level_above_the_conduction_band_bottom_eV": {"300 K": [-0.23, -0.17, -0.11, -0.05], "600 K": [-0.47, -0.35, -0.23, -0.11], "900 K": [-0.72, -0.54, -0.36, -0.18]}, "conductivity_mass_in_electron_masses": {"300 K": [440, 440, 440, 480], "600 K": [620, 620, 620, 640], "900 K": [650, 650, 650, 660]}, "seebeck_mass_in_electron_masses": {"300 K": [12, 12, 12, 11], "600 K": [11, 11, 11, 11], "900 K": [8.5, 8.5, 8.5, 8.3]}, "highest_power_factor_over_relaxation_time_1e10_W_per_m_K2_s": {"300 K": 0.26, "600 K": 0.39, "900 K": 0.43}, "doping_at_that_power_factor_per_cm3": {"300 K": 1e+21, "600 K": 1e+21, "900 K": 1e+21}, "seebeck_coefficient_at_that_power_factor_microvolt_per_K": {"300 K": -211, "600 K": -298, "900 K": -316}, "gap_of_these_bands_eV": 4.34}, "structure": {"cell": {"a": 14.459, "b": 7.305, "c": 8.3, "beta": 122.63}, "sites": [["Cs", "8f", 0.1703, 0.0122, 0.1197], ["Pa", "4e", 0, 0.4693, 0.25], ["F", "4e", 0, 0.1653, 0.25], ["F", "8f", 0.0688, 0.3778, 0.0752], ["F", "8f", 0.1052, 0.3002, 0.7882], ["F", "8f", 0.1626, 0.38, 0.4725]], "relaxed_in": "r²SCAN", "starting_structure": "a measured one from the Crystallography Open Database"}, "ground_state": {"method": "r²SCAN", "program": "dft", "energy_above_hull_meV_per_atom": 0, "magnetic_order": "none"}, "notes_on_the_results": {"notes": ["The electrons are so heavy that they may hop rather than move in bands, which the calculation assumes.", "The bands have a gap of 4.34 eV, against a gap of 4.61 eV without spin–orbit coupling. r²SCAN puts empty f bands too low and filled ones too high, so these results would be unreliable if the narrow f bands of Pa lay near a band edge, which this calculation doesn't tell.", "Within 0.3 eV of their bottom, the conduction bands have minima at the zone-boundary point k = (0.5, 0.5, 0) (one valley), at Γ (one valley, 0.01 eV higher), at the zone-boundary point k = (1, 0, 0) (one valley, 0.12 eV higher), at the zone-boundary point k = (1, 0, −0.5) (one valley, 0.19 eV higher) and further off at other points. Here k is in the reciprocal axes of the conventional cell. Valleys with a barrier of under 15 meV between them count as one.", "The electrons are so heavy that their band is probably the f band of Pa, so these values are unreliable.", "The values without an axis are for grains of all orientations side by side. In so low a symmetry the axes are the conductivity's principal ones, which are found anew at each doping and temperature. It can conduct under 5% as well along the second and along the third as it does at best, so the coefficient there is of little use.", "The highest power factor is sought among the dopings of 10¹⁷ to 10²¹ per cm³ that give the coefficient the carriers' own sign, and leave the Fermi level within 0.5 eV of the gap. At 300, 600 and 900 K it is still rising at one of those limits."]}, "run_times": {"this_property": ["r²SCAN+SOC single point with band energies, 2 runs (20 atoms, 30 k-points): 23 s (bands at 32 k-points) and 78 s (bands at 37 k-points) on 16 vCPUs.", "BoltzTraP2, band interpolation and Boltzmann transport (20 atoms, 33 bands, 37 irreducible k-points): 8 s on 4 vCPUs (AMD EPYC).", "BoltzTraP2, band interpolation and search for valleys (20 atoms, 33 bands, 37 irreducible k-points): 3 s on 4 vCPUs (AMD EPYC).", "Together these used 28 vCPU-minutes."]}}